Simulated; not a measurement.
{"step": "Ge–H → bare Ge + H on a nearby anion", "site": "a dangling bond on Ge, backed by three Ge", "place": "0.9 Å into the Ge from interface 1, Ge(001) under GeO₂", "stack": "GeO₂ on Ge(001)", "series": ["the step X–H → bare X + H on a nearby anion (X is the site's own atom), at the dangling bonds in a stack of GeO₂ on Ge(001)"], "model": "The clean cell has 193 atoms and is 11.4 × 11.4 Å in the plane. It repeats 18 Å of Ge and 11 Å of amorphous GeO₂, with no vacuum. In the plane the Ge has r²SCAN's lattice constant (a = 5.677 Å). The film is one small, fully bonded network of about 3.6 g/cm³, which stands in for the glass. The channel's atoms with one, two and three bonds to O number 4, 4 and 0 at interface 1, and 1, 4 and 3 at interface 2. The cell is one of 48 networks that were annealed by switching bonds under a model of springs, with six H atoms on chosen sorts of site. The learned potential PET-MAD relaxed the lowest, and r²SCAN chose among eight for a low energy, a clean gap, a small field in the channel and a usual density. The cell was aged until 47 anneals and pushes with PET-MAD proposed nothing that r²SCAN put 0.01 eV lower. r²SCAN then relaxed its atoms and its period. A real interface has many local structures, and this is only one.", "method": "Plane-wave PAW DFT in our DFT code, with waves that fade out about a cutoff of 510 eV and end at 561, the one k-point (¼, ¼, ¼) and 0.01 eV of Gaussian smearing. A model of springs sketched routes for this step, with its possible partners and the sides from which they meet. A learned potential followed those, and proposed 3 routes. The meta-GGA r²SCAN took a single point at each one's top, and relaxed the ends of the lowest 1, with all atoms free in a fixed lattice. It ran a climbing-image nudged elastic band of five inner images on 1 of them. The screened hybrid HSE06 then relaxed that route's ends and band again. The values in the double range-separated hybrid HISS are single points on HSE06's structures. The values in the GGA RPBE are single points on r²SCAN's structures. The periodic images of each stage's fitted dipole are removed by this study's own model of layered dielectrics. Every functional's start, top and end were solved with a search for lower electronic states. This is one step at one site of one model, and another mechanism can be lower. The energies have no vibrations, tunnelling or temperature.", "known_errors": "Against 10 measured activation energies of H₂'s reaction with dangling bonds and of the H's loss, with zero-point terms, HSE06 was 0.35 eV off on average (16% of their size). That missed our marks, but beat predicting no change between like cases. The others' mean misses were: HISS 0.36 eV (17%), r²SCAN 0.39 eV (18%). At the Si and Ge of a channel, its barriers counted from H₂ in the gas were on average 0.33 eV too low (21%), and its energies to free an H atom 0.48 eV too high (18%). Some of the measured barriers count from H₂ dissolved in the oxide, which could move that first error by 0.1 eV (6%) either way. Those are all in Si, SiGe, SiC or SiO₂, and no other material's, passivant's or step's energy was checked. In 162 cases drawn at random, a wider search from another seed found a top over 0.1 eV lower in r²SCAN for 11, by up to 1.05 eV (65% of its barrier). In 124 cases, VASP's r²SCAN barrier on the same structures differed by 0.01 eV on average (0.9%).", "conventions": "The reaction energy is the end's less the start's. Each is this route's own local minimum, with the reactants or the products side by side, and their lowest form can lie well under it. Atoms keep their numbers in the clean stack, but for added ones and the site's own H, which follow those, and z runs across the layers. Each near atom is given in one periodic image, so a bond may cross the cell's edge. An IAO charge is an atom's charge in our DFT code's intrinsic atomic orbitals.", "bonds_in_HSE06": {"broken": ["Ge93–H194"], "formed": ["O182–H194"]}, "barrier_eV": {"HSE06": 0.65, "HISS": 0.87, "r²SCAN": 0.61, "RPBE": 0.37}, "reverse_barrier_eV": {"HSE06": 0.23, "HISS": 0.27, "r²SCAN": 0.18, "RPBE": 0.17}, "reaction_energy_eV": {"HSE06": 0.41, "HISS": 0.59, "r²SCAN": 0.42, "RPBE": 0.2}, "agreement_of_the_functionals": {"spread_of_the_barrier": "0.50 eV, or 77% of HSE06's barrier", "all_give_the_reaction_energy_one_sign": true}, "paths": {"HSE06": {"distance_along_it_angstrom": [0.0, 0.33, 0.82, 1.25, 1.52, 1.78, 2.06], "uncorrected_energy_eV": [0.0, 0.02, 0.24, 0.65, 0.49, 0.43, 0.42], "lengths_angstrom": {"Ge93–H194": [1.53, 1.53, 1.56, 1.84, 2.1, 2.23, 2.29], "O182–H194": [2.24, 2.14, 1.79, 1.28, 1.04, 1.01, 1.0]}}, "r²SCAN": {"distance_along_it_angstrom": [0.0, 0.34, 0.64, 0.95, 1.28, 1.61, 2.0], "uncorrected_energy_eV": [0.0, 0.02, 0.11, 0.35, 0.61, 0.46, 0.43], "lengths_angstrom": {"Ge93–H194": [1.53, 1.53, 1.54, 1.6, 1.84, 2.15, 2.27], "O182–H194": [2.24, 2.13, 1.94, 1.67, 1.28, 1.04, 1.01]}}}, "hydrogen's_vibrations_in_r²SCAN": {"moving_atoms_with_all_others_held": ["H194"], "harmonic_modes_per_cm": {"start": [554, 562, 2103], "top": ["1091i", 862, 1112], "end": [651, 1156, 2683]}, "zero_point_energy_to_add_eV": {"barrier": {"H": -0.077, "D": -0.055}, "reverse_barrier": {"H": -0.156, "D": -0.11}, "reaction_energy": {"H": 0.079, "D": 0.056}}}, "rates": {"about": "Estimates as (kT/h) exp(−barrier/kT), with any zero-point term above, and with no entropy or tunnelling. They are for atoms that already lie as at that end, so the supply of a reactant isn't in them. A barrier under 0.15 eV has none, nor has a path with no top between its ends, or an end that is held or that lies over a dip. The isotope ratio is from the harmonic partition functions of the modes above. An error of 0.1 eV is a factor of 18 at 125 °C, and of 6 at 400 °C.", "forward at 125 °C": {"log10_per_second": {"HSE06": 5.7, "HISS": 2.9, "r²SCAN": 6.2, "RPBE": 9.2}, "spread_in_decades": 6.3, "rate_over_that_with_D_for_every_moving_H": 2.3}, "forward at 400 °C": {"log10_per_second": {"HSE06": 8.9, "HISS": 7.2, "r²SCAN": 9.2, "RPBE": 11.0}, "spread_in_decades": 3.8, "rate_over_that_with_D_for_every_moving_H": 1.8}}, "electrons_in_HSE06": {"gap of Ge, eV": 0.67, "start": {"iao_charges": {"H194": 0.0, "Ge93": 0.02, "O182": -0.82}}, "top": {"iao_charges": {"H194": 0.21, "Ge93": -0.14, "O182": -0.74}}, "end": {"iao_charges": {"H194": 0.36, "Ge93": -0.25, "O182": -0.7}, "localised orbitals over the valence edge of Ge": [{"eV": -0.72, "spin": "both", "filling": 1.0, "largest_shares": {"Ge93": 0.13, "H194": 0.06, "Ge79": 0.03, "Ge87": 0.03}}]}}, "ends_in_HSE06": {"start": [{"atom": "H194", "bonds_angstrom": {"Ge93": 1.528}}, {"atom": "Ge93", "bonds_angstrom": {"H194": 1.528, "Ge87": 2.405, "Ge97": 2.436, "Ge82": 2.459}, "bond_angles_degrees": [106.0, 108.1, 108.6, 109.2, 111.9, 112.9]}, {"atom": "O182", "bonds_angstrom": {"Ge127": 1.736, "Ge94": 1.773}, "bond_angles_degrees": [125.7]}], "end": [{"atom": "H194", "bonds_angstrom": {"O182": 1.003}}, {"atom": "Ge93", "bonds_angstrom": {"Ge87": 2.445, "Ge97": 2.471, "Ge82": 2.503}, "bond_angles_degrees": [98.3, 99.4, 101.2]}, {"atom": "O182", "bonds_angstrom": {"H194": 1.003, "Ge127": 1.825, "Ge94": 1.942}, "bond_angles_degrees": [108.4, 114.5, 127.2]}]}, "near_atoms_in_HSE06_angstrom": {"start": {"H194": [-0.52, -0.58, -0.11], "O182": [1.02, 0.96, 0.42], "Ge93": [-1.41, -1.43, -1.01], "Ge94": [1.51, 1.68, -1.13], "Ge127": [0.82, 1.81, 1.92], "O164": [-0.68, 2.7, 1.66], "O133": [0.6, 0.71, 3.25], "O192": [3.38, -1.07, 0.44], "Ge82": [-2.92, 0.06, -2.26], "Ge87": [-0.12, -2.7, -2.6], "Ge86": [2.62, 0.04, -2.54], "Ge97": [-2.73, -2.84, 0.48], "Ge85": [-0.18, 2.96, -2.35], "O150": [0.99, -3.75, 0.26], "O165": [2.66, 2.89, -0.61], "O139": [-1.83, -0.5, 3.44], "O134": [-3.46, -1.49, 1.36], "O187": [2.21, 2.78, 2.28], "Ge96": [1.74, -3.61, -1.35], "Ge78": [1.19, -1.24, -4.02], "O183": [-1.91, -3.84, 1.7], "Ge79": [-1.65, -4.19, -3.76]}, "top, those over 0.1 Å from the start": {"H194": [0.0, 0.0, 0.0], "O182": [0.87, 0.88, 0.33], "Ge93": [-1.15, -1.18, -0.81], "Ge94": [1.49, 1.68, -1.24], "Ge82": [-2.83, 0.04, -2.19], "Ge87": [-0.15, -2.61, -2.52], "Ge97": [-2.59, -2.75, 0.45], "O187": [2.22, 2.64, 2.19]}, "end, those over 0.1 Å from the start": {"H194": [0.33, 0.25, 0.27], "Ge93": [-1.13, -1.17, -0.79], "Ge94": [1.52, 1.71, -1.29], "Ge127": [0.82, 1.85, 2.01], "Ge82": [-2.84, 0.0, -2.19], "Ge87": [-0.19, -2.63, -2.52], "Ge97": [-2.6, -2.74, 0.42]}}, "run_times": ["r²SCAN relaxation in our DFT code (193 atoms): 119 s on 16 vCPUs (AMD EPYC).", "r²SCAN single point with a search for lower states in our DFT code, 4 runs (193 atoms): 159 to 201 s each on 16 vCPUs (AMD EPYC).", "sketches of the reaction's routes from a model of springs: 5 s on 2 vCPUs (AMD EPYC).", "searches for saddles and their ends with a learned potential, and not DFT (193 atoms): 16 s on one shared H100.", "r²SCAN single point in our DFT code, 3 runs (193 atoms): 69 to 133 s each on 16 vCPUs (AMD EPYC, Intel Xeon, Intel Xeon 6975P-C).", "r²SCAN relaxation of a reaction's end in our DFT code, 2 runs (193 atoms): 115 to 138 s each on 16 vCPUs (AMD EPYC, Intel Xeon).", "r²SCAN elastic band in our DFT code (193 atoms): 416 s on 32 vCPUs (AMD EPYC).", "HSE06 relaxation in our DFT code (193 atoms): 317 s on 32 vCPUs (AMD EPYC).", "HSE06 single point with a search for lower states in our DFT code (193 atoms): 48 s on one H200.", "HSE06 relaxation of a reaction's end in our DFT code, 2 runs (193 atoms): 195 to 217 s each on 32 vCPUs (AMD EPYC).", "HSE06 elastic band in our DFT code (193 atoms): 2,775 s on 32 vCPUs (Intel Xeon).", "HSE06 single point with a search for lower states in our DFT code, 3 runs (193 atoms): 869 to 2,693 s each on 32 vCPUs (AMD EPYC, Intel Xeon).", "HISS single point with a search for lower states in our DFT code, 3 runs (193 atoms): 886 to 1,426 s each on 32 vCPUs (AMD EPYC, Intel Xeon).", "HISS single point with a search for lower states in our DFT code (193 atoms): 60 s on one H200.", "RPBE single point with a search for lower states in our DFT code, 4 runs (193 atoms): 119 to 164 s each on 16 vCPUs (AMD EPYC).", "r²SCAN displacements of hydrogen in our DFT code, 3 runs (193 atoms): 201 to 338 s each on 16 vCPUs (AMD EPYC)."]}